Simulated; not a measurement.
{"step": "CCHCHCHCC* → CCHCHCHC* + C*", "face": "Pt(111)", "about": "Part of a network of reactions for the thermal atomic layer deposition of Pt on itself. The slab was cut from the crystal at rev-vdW-DF2's lattice (a = 3.954 Å), and is 6.8 Å thick, with its lowest 50% of atoms held. In rev-vdW-DF2's tests of this slab with Cl, CO and an adatom, a finer k-mesh than the energies' moved an energy of adsorption by up to 0.02 eV (1.5%), a wider cell (where the site was the same) by 0.03 eV (1.7%), and more held layers by 0.04 eV (2.7%), where the percentages are of those energies' mean size.", "method": "Plane-wave PAW DFT in our DFT code. rev-vdW-DF2 made the structures and vibrations, from starts that learned potentials proposed, and r²SCAN+rVV10, optB88-vdW and RPBE are single points on those structures. optB88-vdW is close kin to rev-vdW-DF2, so their agreement shows little, and RPBE has no dispersion, so it binds large fragments too weakly. A star marks what is adsorbed. Each fragment is alone in its cell on a clean face, where a film that grows is crowded and rough. Energies are electronic, with no zero-point energy unless they say so. The slab is Pt76, with its lowest 38 atoms held, in a cell of 1.29 nm² by 25 Å, with a dipole correction. Its k-mesh is 2×2 shifted for structures and 3×3 shifted for energies, which are extrapolated from a Gaussian smearing of 0.2 eV. Each energy had a search for lower electronic states. rev-vdW-DF2's also tested for a magnet, and the other methods have spin only where it found one. Wavenumbers are with the slab held still, so by the reduced mass the stretch of a bond to one of its atoms is too low, by up to about half where that atom is much the lighter. Reactants and products are each at their lowest found, and apart, from runs that aren't among those timed here. Atoms count as bonded within 1.22 times the sum of their covalent radii plus 0.1 Å, and hollows of different stacking aren't told apart.", "search": "The learned potential PET-MAD began 18 scans and 40 guesses with the bonds half made, and refined the lowest, which it also tried at 24 other places. Another learned potential climbed from 32 copies of the lowest tops. DFT tried 4 of the lowest paths, and a lower one may exist. Moves between sites and conformers are taken to be faster than the step. One calculator jumped between all these structures, which is the likely cause of any warning on its trajectory's energy.", "known_errors": ["Against 15 barriers of small molecules on Ru, Rh, Ir and NiAl, derived from measurements (three are those of functionals that match molecular beams, one of them RPBE), the mean absolute error was 0.41 eV (46% of the mean size) in rev-vdW-DF2, 0.50 (55%) in r²SCAN+rVV10, 0.35 (39%) in optB88-vdW and 0.16 (18%) in RPBE. On average rev-vdW-DF2 put the 7 from the gas 0.56 eV (77%) too low, the 5 splittings on the surface 0.29 eV (31%) too low and the 3 recombinations 0.28 eV (22%) too high. In rev-vdW-DF2, 29 differences between them of over 0.2 eV (0.87 on average) were 58% off, and 86% had the right sign. So rev-vdW-DF2 missed our pass mark (0.2 eV and 25%, with differences under 50% off and 85% right in sign). RPBE met it. Trends between faces are barely tested. No measured case had a halogen, a precursor or a large ligand, or was on Mo or a silicide.", "A random 162 steps were searched again on PET-MAD alone, about three times as hard and from another seed. In rev-vdW-DF2 its top was over 0.1 eV lower (about 14% of a typical barrier) in 24, and that much higher in 11. Only 10 of the lower ones were converged saddles that lead to the products, and those were at most 0.5 eV lower.", "As a test of the program alone, VASP made r²SCAN+rVV10 single points on the same structures for 1099 steps of smaller fragments without spin. Its barriers differed from our DFT code's by a mean 0.004 eV (0.6% of their mean size), and by at most 0.03."], "outcome": "The top is a saddle that was converged on DFT's forces, with a negative curvature along its mode. DFT relaxations from its two sides gave the structures before and after it. Those could stop at 0.05 eV/Å, so either may be a shelf and no true minimum.", "top_above_the_reactants_eV": {"rev-vdW-DF2": 1.17, "r²SCAN+rVV10": 1.15, "optB88-vdW": 1.24, "RPBE": 1.28, "range": "0.13 eV, 11% of their mean size (0.09 eV without RPBE)"}, "reaction_energy_eV": {"rev-vdW-DF2": -0.42, "r²SCAN+rVV10": -0.63, "optB88-vdW": -0.35, "RPBE": -0.21, "range": "0.42 eV, 104% of their mean size (0.28 eV without RPBE)", "signs": "agree"}, "rates": {"about": "By transition-state theory, at kT/h over the highest in free energy of the top and the two sides, with no tunnelling, diffusion or count of equivalent paths. Where two fragments meet, a constant is per site, and is to be multiplied by both coverages. The adsorbate's atoms vibrate harmonically on a rigid slab, with imaginary modes and those under 50 cm⁻¹ raised to that, which understates the entropy of what is loosely bound.", "°C": [200, 300, 400], "forward": {"rev-vdW-DF2_zero_point_change_to_the_top_eV": -0.07, "rev-vdW-DF2_prefactor_over_the_top_at_300_°C_per_s": "5.3e+12", "log10_rate_constant_per_s": {"rev-vdW-DF2": [1.0, 3.1, 4.6], "r²SCAN+rVV10": [1.2, 3.3, 4.7], "optB88-vdW": [0.2, 2.5, 4.0], "RPBE": [-0.2, 2.1, 3.7], "range": [1.4, 1.2, 1.0], "range_without_RPBE": [1.0, 0.8, 0.7]}}, "backward": {"rev-vdW-DF2_zero_point_change_to_the_top_eV": -0.02, "rev-vdW-DF2_prefactor_over_the_top_at_300_°C_per_s": "4.9e+12", "log10_rate_constant_per_s": {"rev-vdW-DF2": [-4.1, -1.1, 1.0], "r²SCAN+rVV10": [-6.0, -2.7, -0.4], "optB88-vdW": [-4.0, -1.1, 1.0], "RPBE": [-2.9, -0.2, 1.8], "range": [3.1, 2.5, 2.2], "range_without_RPBE": [2.0, 1.6, 1.4]}}}, "in_rev-vdW-DF2": {"apart": {"CCHCHCHCC*": "C to 3 Pt (×2); C to 1 Pt", "C*": "C to 3 Pt", "CCHCHCHC*": "C to 3 Pt (×2)"}, "along_the_path": {"before": {"eV_against_the_top_on_the_structures_mesh": -0.83, "parting_C1–C2_Å": 1.43, "bonded": "C to 3 Pt (×2); C to 1 Pt"}, "top": {"eV_against_the_top_on_the_structures_mesh": 0.0, "parting_C1–C2_Å": 1.98, "bonded": "C to 3 Pt (×2); C to 2 Pt"}, "after": {"eV_against_the_top_on_the_structures_mesh": -1.16, "parting_C1–C2_Å": 3.13, "bonded": "C to 3 Pt (×3)"}}, "at_the_top": {"bonds_to_the_slab_Å": {"C1–Pt(s)": [1.92, 1.94, 2.0], "C2–Pt(s)": [1.99, 2.04], "C9–Pt(s)": [2.02, 2.02, 2.05]}, "own_bonds_Å": {"C2–C3": 1.38, "C3–H4": 1.09, "C3–C5": 1.42, "C5–H6": 1.09, "C5–C7": 1.39, "C7–H8": 1.09, "C7–C9": 1.42}, "bader_charge_e": -0.44, "bader_charges_e": {"C1": -0.27, "C2": -0.17, "C3": 0.04, "H4": 0.07, "C5": 0.01, "H6": 0.04, "C7": 0.01, "H8": 0.07, "C9": -0.23}, "work_function_eV": {"clean": 5.95, "with_it": 5.16}, "d_band_centre_of_the_bonded_atoms_when_clean_eV": -2.18, "largest_move_of_a_slab_atom_Å": 0.32, "wavenumbers_cm-1": "364i 104 213 221 350 373 403 431 486 520 540 594 621 696 815 821 937 983 1141 1183 1232 1336 1420 1487 3049 3062 3081", "structure_Å": "C1 0.00 0.00 0.94; C2 -1.84 0.43 1.53; C3 -2.14 0.50 2.87; H4 -1.40 0.90 3.56; C5 -3.40 0.10 3.39; H6 -3.52 0.20 4.47; C7 -4.52 -0.34 2.69; H8 -5.42 -0.57 3.25; C9 -4.59 -0.49 1.28; Pt(s) 1.77 0.27 0.19; Pt(s) -0.48 -1.63 0.05; Pt(s) -0.89 1.62 0.17; Pt(s) -2.97 -0.34 0.09; Pt(s) -5.33 -1.99 0.16; Pt(s) -5.67 0.84 0.14"}}, "run_times": ["a search for a fragment's poses with the learned potential PET-MAD (85 atoms): 698 s on 16 vCPUs (Intel Xeon).", "a search for a step's saddles with the learned potential PET-MAD (85 atoms): 566 s on 16 vCPUs (AMD EPYC).", "rev-vdW-DF2 search for a saddle and its ends in our DFT code, with the learned potential PET-MAD choosing the steps, 2 runs (85 atoms): 573 to 1,224 s each on 16 vCPUs (AMD EPYC, Intel Xeon).", "rev-vdW-DF2 relaxation of a slab in our DFT code (76 atoms): 85 s on 16 vCPUs (Intel Xeon).", "rev-vdW-DF2 single point on a slab in our DFT code, with a search for lower electronic states, 3 runs (76 to 85 atoms): 26 to 482 s each on 16 vCPUs (AMD EPYC).", "r²SCAN+rVV10 single point on a slab in our DFT code, with a search for lower electronic states, 2 runs (76 to 85 atoms): 201 to 243 s each on 16 vCPUs (AMD EPYC).", "optB88-vdW single point on a slab in our DFT code, with a search for lower electronic states, 2 runs (76 to 85 atoms): 106 to 195 s each on 16 vCPUs (AMD EPYC, Intel Xeon).", "RPBE single point on a slab in our DFT code, with a search for lower electronic states, 2 runs (76 to 85 atoms): 58 to 88 s each on 16 vCPUs (AMD EPYC, Intel Xeon).", "searches for saddles and their ends with a learned potential, and not DFT (85 atoms): 19 s on one shared H100.", "rev-vdW-DF2 force constants of an adsorbate by finite differences in our DFT code, 2 runs (85 atoms): 810 to 1,136 s each on 16 vCPUs (AMD EPYC, Intel Xeon)."]}